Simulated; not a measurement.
{"formula": "Fe2PdAl3", "space_group": "P4/mmm", "property": "magnetic ordering temperature, exchange couplings and magnons", "method": {"name": "r²SCAN linear response, with a classical Monte Carlo", "program": "The DFT code and UppASD 6.0.2"}, "notes": ["The spins are turned slightly, with all the electrons free to relax, and the energy is mapped on E = −Σ J e·e over pairs of unit vectors, so a positive J favours parallel spins.", "The response is on a k-mesh of 576 points, with 132 empty bands and a smearing of 0.1 eV.", "The Curie–Weiss temperature is much rougher than an ordering temperature, and can have the wrong sign where couplings compete.", "A coupling's neighbours are the number of such pairs that an atom of its first site has, on average.", "The remaining notes are on the crystal's structure and ground state.", "r²SCAN puts the magnetic metals Cr, Fe and Co too low in energy beside many of their compounds, so one that has been made can seem unstable, most of all where that element is among its competing phases.", "r²SCAN can give a metal moments that are too large, or that the real one lacks, and can choose the wrong order."], "caution": "Some of these results are doubtful; see the notes after them.", "values": {"neel_temperature_K": 582, "mean_field_temperature_K": 898, "curie_weiss_temperature_K": -388, "model_keeps_the_order": true, "magnon_bandwidth_meV": 405, "fastest_magnon_speed_km_per_s": 100, "slowest_magnon_speed_km_per_s": 51, "mean_spins_with_what_they_induce_μB": {"Fe": 1.77}, "chief_couplings": [{"pair": "Fe–Fe", "distance_Å": 2.75, "neighbours": 1, "spins": "parallel", "J_meV": 77.4}, {"pair": "Fe–Fe", "distance_Å": 2.97, "neighbours": 4, "spins": "opposed", "J_meV": -34.3}, {"pair": "Fe–Fe", "distance_Å": 4.05, "neighbours": 4, "spins": "opposed", "J_meV": -0.38}, {"pair": "Fe–Fe", "distance_Å": 4.2, "neighbours": 4, "spins": "parallel", "J_meV": -5.6}, {"pair": "Fe–Fe", "distance_Å": 5.02, "neighbours": 4, "spins": "parallel", "J_meV": 8.5}, {"pair": "Fe–Fe", "distance_Å": 6.0, "neighbours": 1, "spins": "parallel", "J_meV": 10.6}, {"pair": "Fe–Fe", "distance_Å": 6.55, "neighbours": 4, "spins": "parallel", "J_meV": -10.2}]}, "structure": {"cell": {"a": 2.971, "c": 8.757}, "sites": [["Fe", "2g", 0, 0, 0.3429], ["Pd", "1a", 0, 0, 0], ["Al", "1d", 0.5, 0.5, 0.5], ["Al", "2h", 0.5, 0.5, 0.1839]], "relaxed_in": "r²SCAN", "starting_structure": "a calculated one from the Alexandria database"}, "ground_state": {"method": "r²SCAN", "program": "dft", "energy_above_hull_meV_per_atom": 49, "magnetic_order": "antiferromagnetic"}, "notes_on_the_results": {"notes": ["With all its spins parallel, the crystal lies 37 meV per spin above this order in r²SCAN, which is far less than in the model. So its spins don't follow the model, and none of these values can be relied on.", "In this calculation it is a metal.", "All of one atom's couplings add up to: Fe +232 meV. In such a sum each counts as positive where it favours this order. The model fades them out between 7 and 14 Å, and each sum is of the faded ones, though the chief couplings are given whole. In the model, parallel spins lie 166 meV per spin above this order, with the structure held.", "In the model this order is stable against every small turn, so no spiral, canting or other order lies lower.", "The magnons are from linear spin-wave theory without anisotropy. The higher magnons would be broadened by the electrons' spin flips."]}, "run_times": {"this_property": ["r²SCAN single point (12 atoms, 100 k-points, spin-polarised, light settings): 9 s on 4 vCPUs (AMD EPYC).", "r²SCAN single point with exchange couplings (12 atoms, 576 k-points, spin-polarised): 11 min on 16 vCPUs (AMD EPYC).", "UppASD, classical Heisenberg Monte Carlo temperature scan with the model's ground state and spin waves (4 spins and 618 couplings per cell, supercells of some thousands of spins): 37 s on 16 vCPUs (AMD EPYC).", "Together these used 3.2 vCPU-hours."]}}